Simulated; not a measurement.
{"series": "A free film of monoclinic (P2₁/c) HfO2 with (100) faces, 6 layers of cations thick, at its crystal's own lattice, with n × (NH3 taken up) on each face of the cell", "what_changes": "the number n", "about": "These values are gathered from the members' own records, and the series may have further members that aren't given here. A pair of members is compared in the methods that have both. The methods disagree on it if two put it in opposite orders, each by more than any stated margin, and it's otherwise too close to tell if one is within that margin. Signs are counted likewise. A percentage is null where the mean size is within the margin. Agreement between methods doesn't show that they're right.", "quantities": [{"quantity": "the mean surface energy of its two faces, against free NH3 at 0 K, in J/m²", "methods_and_checks": ["Single points, in VASP unless another code is named, on r²SCAN+rVV10 structures that the learned potential PET-MAD searched, at 0 K with static nuclei. One-shot HSE06 is HSE06's energy and levels on r²SCAN+rVV10's orbitals, without self-consistency. r²SCAN+rVV10's adsorption energies of water, with no vibrations, against 10 heats measured on oxides' powders: 39% off on average (our mark is 25%), and 10 are too large in size; the changes between them are 59% off (mark 50%), and 26 of 33 go the right way. This missed our marks. r²SCAN+rVV10's adsorption energies of water and ammonia, with no vibrations, against 6 from thermal desorption off single faces of TiO2 and MgO: 24% off on average (our mark is 25%), and 5 are too large in size; the changes between them are 40% off (mark 50%), and 6 of 6 go the right way. This met our marks. r²SCAN+rVV10's surface energies with water, against 7 measured on powders: 62% off on average (our mark is 25%), and 0 are too large in size; the changes between them are 92% off (mark 50%), and 13 of 17 go the right way. This missed our marks. A search with twice the effort, from another seed, found a lower form, by over 0.02 J/m², in 3 of 34 films with an ending or moved ions that keep their phase. The largest gain was 0.09 J/m², or 8% of their mean surface energy. The records give the forms so found, but a film with no such start may have missed as much."], "members": [{"member": "n = 1", "r²SCAN+rVV10": 1.149, "r²SCAN": 1.015, "PBEsol": 0.868, "LDA": 0.868, "one-shot HSE06": 0.97, "HSE06": 0.963}, {"member": "n = 2", "note": "The first empty level of the film lies so near the vacuum's that it may be a state of the vacuum.", "r²SCAN+rVV10": 0.522, "r²SCAN": 0.52, "PBEsol": 0.369, "LDA": 0.091, "one-shot HSE06": 0.63, "HSE06": 0.623}], "agreement": {"margin": 0.02, "all methods": {"on_each_member's_sign": {"agree": 2, "disagree": 0}, "on_each_pair's_order": {"agree": 1, "disagree": 0}}, "r²SCAN against r²SCAN+rVV10": {"on_each_member's_sign": {"agree": 2, "disagree": 0}, "on_each_pair's_order": {"agree": 1, "disagree": 0}, "mean_difference": -0.068, "mean_absolute_difference_as_percent_of_the_mean_size": 8.1, "mean_absolute_difference_in_changes_between_members_as_percent_of_their_mean_size": 21.1}, "PBEsol against r²SCAN+rVV10": {"on_each_member's_sign": {"agree": 2, "disagree": 0}, "on_each_pair's_order": {"agree": 1, "disagree": 0}, "mean_difference": -0.217, "mean_absolute_difference_as_percent_of_the_mean_size": 26.0, "mean_absolute_difference_in_changes_between_members_as_percent_of_their_mean_size": 20.4}, "LDA against r²SCAN+rVV10": {"on_each_member's_sign": {"agree": 2, "disagree": 0}, "on_each_pair's_order": {"agree": 1, "disagree": 0}, "mean_difference": -0.356, "mean_absolute_difference_as_percent_of_the_mean_size": 42.6, "mean_absolute_difference_in_changes_between_members_as_percent_of_their_mean_size": 23.9}, "one-shot HSE06 against r²SCAN+rVV10": {"on_each_member's_sign": {"agree": 2, "disagree": 0}, "on_each_pair's_order": {"agree": 1, "disagree": 0}, "mean_difference": -0.0355, "mean_absolute_difference_as_percent_of_the_mean_size": 17.2, "mean_absolute_difference_in_changes_between_members_as_percent_of_their_mean_size": 45.8}, "HSE06 against r²SCAN+rVV10": {"on_each_member's_sign": {"agree": 2, "disagree": 0}, "on_each_pair's_order": {"agree": 1, "disagree": 0}, "mean_difference": -0.0425, "mean_absolute_difference_as_percent_of_the_mean_size": 17.2, "mean_absolute_difference_in_changes_between_members_as_percent_of_their_mean_size": 45.8}}}, {"quantity": "the film's energy over the compound's usual crystal, against free NH3 at 0 K, in meV per cation", "methods_and_checks": ["Single points, in VASP unless another code is named, on r²SCAN+rVV10 structures that the learned potential PET-MAD searched, at 0 K with static nuclei. One-shot HSE06 is HSE06's energy and levels on r²SCAN+rVV10's orbitals, without self-consistency. r²SCAN+rVV10's adsorption energies of water, with no vibrations, against 10 heats measured on oxides' powders: 39% off on average (our mark is 25%), and 10 are too large in size; the changes between them are 59% off (mark 50%), and 26 of 33 go the right way. This missed our marks. r²SCAN+rVV10's adsorption energies of water and ammonia, with no vibrations, against 6 from thermal desorption off single faces of TiO2 and MgO: 24% off on average (our mark is 25%), and 5 are too large in size; the changes between them are 40% off (mark 50%), and 6 of 6 go the right way. This met our marks. r²SCAN+rVV10's surface energies with water, against 7 measured on powders: 62% off on average (our mark is 25%), and 0 are too large in size; the changes between them are 92% off (mark 50%), and 13 of 17 go the right way. This missed our marks. A search with twice the effort, from another seed, found a lower form, by over 0.02 J/m², in 3 of 34 films with an ending or moved ions that keep their phase. The largest gain was 0.09 J/m², or 8% of their mean surface energy. The records give the forms so found, but a film with no such start may have missed as much."], "members": [{"member": "n = 1", "r²SCAN+rVV10": 325.3, "r²SCAN": 287.2, "PBEsol": 245.6, "LDA": 245.7, "one-shot HSE06": 274.4, "HSE06": 272.5}, {"member": "n = 2", "note": "The first empty level of the film lies so near the vacuum's that it may be a state of the vacuum.", "r²SCAN+rVV10": 147.7, "r²SCAN": 147.1, "PBEsol": 104.3, "LDA": 25.6, "one-shot HSE06": 178.3, "HSE06": 176.2}], "agreement": {"margin": 3.0, "all methods": {"on_each_member's_sign": {"agree": 2, "disagree": 0}, "on_each_pair's_order": {"agree": 1, "disagree": 0}}, "r²SCAN against r²SCAN+rVV10": {"on_each_member's_sign": {"agree": 2, "disagree": 0}, "on_each_pair's_order": {"agree": 1, "disagree": 0}, "mean_difference": -19.4, "mean_absolute_difference_as_percent_of_the_mean_size": 8.2, "mean_absolute_difference_in_changes_between_members_as_percent_of_their_mean_size": 21.1}, "PBEsol against r²SCAN+rVV10": {"on_each_member's_sign": {"agree": 2, "disagree": 0}, "on_each_pair's_order": {"agree": 1, "disagree": 0}, "mean_difference": -61.6, "mean_absolute_difference_as_percent_of_the_mean_size": 26.0, "mean_absolute_difference_in_changes_between_members_as_percent_of_their_mean_size": 20.4}, "LDA against r²SCAN+rVV10": {"on_each_member's_sign": {"agree": 2, "disagree": 0}, "on_each_pair's_order": {"agree": 1, "disagree": 0}, "mean_difference": -101.0, "mean_absolute_difference_as_percent_of_the_mean_size": 42.6, "mean_absolute_difference_in_changes_between_members_as_percent_of_their_mean_size": 23.9}, "one-shot HSE06 against r²SCAN+rVV10": {"on_each_member's_sign": {"agree": 2, "disagree": 0}, "on_each_pair's_order": {"agree": 1, "disagree": 0}, "mean_difference": -10.2, "mean_absolute_difference_as_percent_of_the_mean_size": 17.2, "mean_absolute_difference_in_changes_between_members_as_percent_of_their_mean_size": 45.9}, "HSE06 against r²SCAN+rVV10": {"on_each_member's_sign": {"agree": 2, "disagree": 0}, "on_each_pair's_order": {"agree": 1, "disagree": 0}, "mean_difference": -12.2, "mean_absolute_difference_as_percent_of_the_mean_size": 17.2, "mean_absolute_difference_in_changes_between_members_as_percent_of_their_mean_size": 45.8}}}, {"quantity": "the film's gap, in eV", "methods_and_checks": ["Single points, in VASP unless another code is named, on r²SCAN+rVV10 structures that the learned potential PET-MAD searched, at 0 K with static nuclei. One-shot HSE06 is HSE06's energy and levels on r²SCAN+rVV10's orbitals, without self-consistency. The crystals' ionisation energies in HSE06, one-shot or self-consistent, against 9 from photoemission on oxides and GaN: 7% off on average (our mark is 10%), and 3 are too large in size; the changes between them are 71% off (mark 50%), and 24 of 27 go the right way. This missed our marks. A search with twice the effort, from another seed, found a lower form, by over 0.02 J/m², in 3 of 34 films with an ending or moved ions that keep their phase. The largest gain was 0.09 J/m², or 8% of their mean surface energy. The records give the forms so found, but a film with no such start may have missed as much. With hydrogen on the faces, the levels depend on which of several nearly tied arrangements is lowest. In 33 of our first 94 watered films with several forms, those within 0.1 eV of each other differed by over 0.5 eV in the vacuum's step, and by up to 1.9 eV, or 30% of an ionisation energy. One-shot gaps are wider than self-consistent ones by 10% in TiO2, 32% in CeO2, and within 5% of them in our other compounds that had both."], "members": [{"member": "n = 1", "r²SCAN+rVV10": 4.15, "one-shot HSE06": 5.33, "HSE06": 5.17}, {"member": "n = 2", "note": "The first empty level of the film lies so near the vacuum's that it may be a state of the vacuum.", "r²SCAN+rVV10": 4.05, "one-shot HSE06": 4.68, "HSE06": 4.58}], "agreement": {"margin": 0.05, "all methods": {"on_each_member's_sign": {"agree": 2, "disagree": 0}, "on_each_pair's_order": {"agree": 1, "disagree": 0}}, "one-shot HSE06 against r²SCAN+rVV10": {"on_each_member's_sign": {"agree": 2, "disagree": 0}, "on_each_pair's_order": {"agree": 1, "disagree": 0}, "mean_difference": 0.905, "mean_absolute_difference_as_percent_of_the_mean_size": 22.1, "mean_absolute_difference_in_changes_between_members_as_percent_of_their_mean_size": 550.0}, "HSE06 against r²SCAN+rVV10": {"on_each_member's_sign": {"agree": 2, "disagree": 0}, "on_each_pair's_order": {"agree": 1, "disagree": 0}, "mean_difference": 0.775, "mean_absolute_difference_as_percent_of_the_mean_size": 18.9, "mean_absolute_difference_in_changes_between_members_as_percent_of_their_mean_size": 490.0}}}, {"quantity": "the crystal's ionisation energy through the film's faces, as their mean, in eV", "methods_and_checks": ["Single points, in VASP unless another code is named, on r²SCAN+rVV10 structures that the learned potential PET-MAD searched, at 0 K with static nuclei. One-shot HSE06 is HSE06's energy and levels on r²SCAN+rVV10's orbitals, without self-consistency. The crystals' ionisation energies in HSE06, one-shot or self-consistent, against 9 from photoemission on oxides and GaN: 7% off on average (our mark is 10%), and 3 are too large in size; the changes between them are 71% off (mark 50%), and 24 of 27 go the right way. This missed our marks. A search with twice the effort, from another seed, found a lower form, by over 0.02 J/m², in 3 of 34 films with an ending or moved ions that keep their phase. The largest gain was 0.09 J/m², or 8% of their mean surface energy. The records give the forms so found, but a film with no such start may have missed as much. With hydrogen on the faces, the levels depend on which of several nearly tied arrangements is lowest. In 33 of our first 94 watered films with several forms, those within 0.1 eV of each other differed by over 0.5 eV in the vacuum's step, and by up to 1.9 eV, or 30% of an ionisation energy. One-shot gaps are wider than self-consistent ones by 10% in TiO2, 32% in CeO2, and within 5% of them in our other compounds that had both."], "members": [{"member": "n = 1", "r²SCAN+rVV10": 5.85, "one-shot HSE06": 6.59, "HSE06": 6.56}, {"member": "n = 2", "note": "The first empty level of the film lies so near the vacuum's that it may be a state of the vacuum.", "r²SCAN+rVV10": 4.44, "one-shot HSE06": 5.18, "HSE06": 5.1}], "agreement": {"margin": 0.05, "all methods": {"on_each_member's_sign": {"agree": 2, "disagree": 0}, "on_each_pair's_order": {"agree": 1, "disagree": 0}}, "one-shot HSE06 against r²SCAN+rVV10": {"on_each_member's_sign": {"agree": 2, "disagree": 0}, "on_each_pair's_order": {"agree": 1, "disagree": 0}, "mean_difference": 0.74, "mean_absolute_difference_as_percent_of_the_mean_size": 14.4, "mean_absolute_difference_in_changes_between_members_as_percent_of_their_mean_size": 0.0}, "HSE06 against r²SCAN+rVV10": {"on_each_member's_sign": {"agree": 2, "disagree": 0}, "on_each_pair's_order": {"agree": 1, "disagree": 0}, "mean_difference": 0.685, "mean_absolute_difference_as_percent_of_the_mean_size": 13.3, "mean_absolute_difference_in_changes_between_members_as_percent_of_their_mean_size": 3.5}}}, {"quantity": "the energy of the change from the bare film, against free NH3 at 0 K, in eV for each (NH3 taken up)", "methods_and_checks": ["Single points, in VASP unless another code is named, on r²SCAN+rVV10 structures that the learned potential PET-MAD searched, at 0 K with static nuclei. One-shot HSE06 is HSE06's energy and levels on r²SCAN+rVV10's orbitals, without self-consistency. r²SCAN+rVV10's adsorption energies of water, with no vibrations, against 10 heats measured on oxides' powders: 39% off on average (our mark is 25%), and 10 are too large in size; the changes between them are 59% off (mark 50%), and 26 of 33 go the right way. This missed our marks. r²SCAN+rVV10's adsorption energies of water and ammonia, with no vibrations, against 6 from thermal desorption off single faces of TiO2 and MgO: 24% off on average (our mark is 25%), and 5 are too large in size; the changes between them are 40% off (mark 50%), and 6 of 6 go the right way. This met our marks. r²SCAN+rVV10's surface energies with water, against 7 measured on powders: 62% off on average (our mark is 25%), and 0 are too large in size; the changes between them are 92% off (mark 50%), and 13 of 17 go the right way. This missed our marks. A search with twice the effort, from another seed, found a lower form, by over 0.02 J/m², in 3 of 34 films with an ending or moved ions that keep their phase. The largest gain was 0.09 J/m², or 8% of their mean surface energy. The records give the forms so found, but a film with no such start may have missed as much."], "members": [{"member": "n = 1", "r²SCAN+rVV10": -1.787, "r²SCAN": -1.613, "PBEsol": -1.608, "LDA": -1.981, "one-shot HSE06": -1.454, "HSE06": -1.458}, {"member": "n = 2", "note": "The first empty level of the film lies so near the vacuum's that it may be a state of the vacuum.", "r²SCAN+rVV10": -1.426, "r²SCAN": -1.227, "PBEsol": -1.228, "LDA": -1.651, "one-shot HSE06": -1.015, "HSE06": -1.018}], "agreement": {"margin": 0.03, "all methods": {"on_each_member's_sign": {"agree": 2, "disagree": 0}, "on_each_pair's_order": {"agree": 1, "disagree": 0}}, "r²SCAN against r²SCAN+rVV10": {"on_each_member's_sign": {"agree": 2, "disagree": 0}, "on_each_pair's_order": {"agree": 1, "disagree": 0}, "mean_difference": 0.186, "mean_absolute_difference_as_percent_of_the_mean_size": 11.6, "mean_absolute_difference_in_changes_between_members_as_percent_of_their_mean_size": 6.9}, "PBEsol against r²SCAN+rVV10": {"on_each_member's_sign": {"agree": 2, "disagree": 0}, "on_each_pair's_order": {"agree": 1, "disagree": 0}, "mean_difference": 0.188, "mean_absolute_difference_as_percent_of_the_mean_size": 11.7, "mean_absolute_difference_in_changes_between_members_as_percent_of_their_mean_size": 5.3}, "LDA against r²SCAN+rVV10": {"on_each_member's_sign": {"agree": 2, "disagree": 0}, "on_each_pair's_order": {"agree": 1, "disagree": 0}, "mean_difference": -0.21, "mean_absolute_difference_as_percent_of_the_mean_size": 13.0, "mean_absolute_difference_in_changes_between_members_as_percent_of_their_mean_size": 8.6}, "one-shot HSE06 against r²SCAN+rVV10": {"on_each_member's_sign": {"agree": 2, "disagree": 0}, "on_each_pair's_order": {"agree": 1, "disagree": 0}, "mean_difference": 0.372, "mean_absolute_difference_as_percent_of_the_mean_size": 23.2, "mean_absolute_difference_in_changes_between_members_as_percent_of_their_mean_size": 21.6}, "HSE06 against r²SCAN+rVV10": {"on_each_member's_sign": {"agree": 2, "disagree": 0}, "on_each_pair's_order": {"agree": 1, "disagree": 0}, "mean_difference": 0.368, "mean_absolute_difference_as_percent_of_the_mean_size": 22.9, "mean_absolute_difference_in_changes_between_members_as_percent_of_their_mean_size": 21.9}}}, {"quantity": "the mean surface stress, in N/m", "methods_and_checks": ["Single points, in VASP unless another code is named, on r²SCAN+rVV10 structures that the learned potential PET-MAD searched, at 0 K with static nuclei. One-shot HSE06 is HSE06's energy and levels on r²SCAN+rVV10's orbitals, without self-consistency. It hasn't been checked against measurements. A search with twice the effort, from another seed, found a lower form, by over 0.02 J/m², in 3 of 34 films with an ending or moved ions that keep their phase. The largest gain was 0.09 J/m², or 8% of their mean surface energy. The records give the forms so found, but a film with no such start may have missed as much."], "members": [{"member": "n = 1", "r²SCAN+rVV10": -0.23}, {"member": "n = 2", "note": "The first empty level of the film lies so near the vacuum's that it may be a state of the vacuum.", "r²SCAN+rVV10": -0.09}]}]}